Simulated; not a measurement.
{"formula": "KPa(PO4)2", "space_group": "P-3", "property": "orbital make-up of the electronic states", "method": {"name": "r²SCAN, with Löwdin's projections of the states", "program": "our DFT code", "known_error": "In our tests on 61 crystals, our DFT code and VASP agreed within 0.05 eV on a centre and 1 point on a share nine times in ten, but another choice of orbitals often changes a share by 10 to 60% of itself, and typically moves a centre by 0.1 eV, or by 0.3 for an early metal's d and 0.7 for a metal's p."}, "notes": ["Our DFT code projects the states on free atoms' orbitals, made orthogonal by Löwdin's method, and our own script averages over energy, so counts and shares are approximate.", "A shell's centre is the mean energy of the middle 80% of its filled states, over all its element's atoms, and its marks are the means around their 10% and 90% points. Its count includes its share of the bonds, so a formally empty shell has one too.", "What a shell has below the lowest energy that is counted, as in the 2s bands of N, O and F, is left out, so its count can be short.", "Energies are from the valence-band top, and states are counted down to −12 eV, or −17 for K 3p. A shell may have gaps between its marks, so its centre is a mean and needn't be a level. Weight in a distant band can pull a mark far out, and the centre too.", "In reality the 5f states of Pa are much changed by spin–orbit coupling and by correlation, which are left out, so their figures are only a rough guide.", "The shares of the highest filled and the lowest empty state are means over any states that are degenerate with them. Those within 0.3 eV can differ, since a flatter band nearby can outweigh that state.", "The rest of the states lies in shells that aren't named, such as most elements' outer s, or in no orbital, as between the atoms. Most metals' empty p shells aren't projected on, so their neighbours' counts and shares take in part of that weight.", "The d shell of Pa is wide enough to take in part of the neighbours' states, so its weight in the filled states can be too high.", "The remaining notes are on the crystal's structure and ground state.", "Few compounds of Pa have been made, so a missing competing phase is likelier than usual.", "Where empty 5f levels set the gap, that in r²SCAN can be far narrower than a hybrid functional's, and we haven't tested it against measurement.", "With spin–orbit coupling a gap in r²SCAN is usually too narrow, so it needn't be nearer the real one than the gap without."], "values": {"filled_shells": {"K 3p": {"electrons_per_atom": 6.0, "centre_eV": -11.0, "lower_mark_eV": -11.1, "upper_mark_eV": -10.9}, "Pa 6d": {"electrons_per_atom": 1.6, "centre_eV": -4.31, "lower_mark_eV": -7.8, "upper_mark_eV": -1.8}, "Pa 5f": {"electrons_per_atom": 1.4, "centre_eV": -2.76, "lower_mark_eV": -5.4, "upper_mark_eV": -0.6}, "P 3p": {"electrons_per_atom": 1.0, "centre_eV": -4.7, "lower_mark_eV": -6.6, "upper_mark_eV": -1.6}, "O 2p": {"electrons_per_atom": 4.8, "centre_eV": -2.6, "lower_mark_eV": -5.9, "upper_mark_eV": -0.3}}, "shares_within_0.3_eV_of_the_valence_band_top_percent": {"O 2p": 93, "Pa 5f": 2, "P 3p": 1, "Pa 6d": 1, "the rest": 3}, "shares_within_0.3_eV_of_the_conduction_band_bottom_percent": {"Pa 5f": 99, "the rest": 1}, "shares_of_the_highest_filled_state_percent": {"O 2p": 94, "Pa 5f": 2, "P 3p": 1, "the rest": 3}, "shares_of_the_lowest_empty_state_percent": {"Pa 5f": 99, "the rest": 1}}, "structure": {"cell": {"a": 5.214, "c": 8.404}, "sites": [["K", "1a", 0, 0, 0], ["Pa", "1b", 0, 0, 0.5], ["P", "2d", "1/3", "2/3", 0.2691], ["O", "2d", "1/3", "2/3", 0.0935], ["O", "6g", 0.0922, 0.3665, 0.3435]], "relaxed_in": "r²SCAN", "starting_structure": "a calculated one from the Alexandria database"}, "ground_state": {"method": "r²SCAN", "program": "our DFT code", "energy_above_hull_meV_per_atom": 13, "magnetic_order": "none"}, "notes_on_the_results": {"notes": ["The highest energy at which K 3p holds most of the states is −10.93 eV, and the next band begins 2.45 eV above that."]}, "run_times": {"this_property": ["Our DFT code, r²SCAN single point with density of states (12 atoms, 108 k-points, 1,008-point k-mesh for the density of states): 17 s on 16 vCPUs (Intel Xeon)."]}}